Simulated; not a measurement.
{"formula": "Ti2Mn4Al3C3", "space_group": "C2/c", "property": "Bader charges", "method": {"name": "r²SCAN, with Bader's analysis of the density", "program": "our DFT code", "known_error": "In our tests on over 100 crystals, our DFT code's and VASP's mean charges of an element differed by 0.01 e in the median, and by about 0.3 e at most, in perchlorates, where our DFT code's match a calculation with all the electrons."}, "notes": ["A Bader charge is not an oxidation state: in a salt it's usually smaller, and in an alloy it also counts how the atoms share the space.", "Our own script averages the atoms' charges, and gives any maximum of the density on a bond between two like atoms of a non-metal or metalloid to those atoms.", "Electrons between the atoms, as in an electride, count as an atom's unless the density has a maximum there.", "The remaining notes are on the crystal's structure and ground state.", "r²SCAN can give a metal moments that are too large, or that the real one lacks, and can choose the wrong order."], "structure": {"cell": {"a": 8.817, "b": 5.07, "c": 13.126, "beta": 102.96}, "sites": [["Ti", "8f", 0.0492, 0.0822, 0.9008], ["Mn", "8f", 0.1112, 0.4133, 0.0814], ["Mn", "8f", 0.2241, 0.4188, 0.4184], ["Al", "4e", 0, 0.5033, 0.25], ["Al", "8f", 0.2064, 0.122, 0.2505], ["C", "4c", 0.25, 0.25, 0], ["C", "8f", 0.0839, 0.2518, 0.5001]], "relaxed_in": "r²SCAN", "starting_structure": "a calculated one from the Open Quantum Materials Database"}, "values": {"mean_charges_e": {"Ti": 1.47, "Mn": 0.36, "Al": 0.08, "C": -1.53}, "mean_basin_volumes_Å3": {"Ti": 9.9, "Mn": 11.8, "Al": 15.1, "C": 10.3}}, "ground_state": {"method": "r²SCAN", "program": "our DFT code", "energy_above_hull_meV_per_atom": 120, "magnetic_order": "antiferromagnetic"}, "run_times": {"this_property": ["Our DFT code, r²SCAN single point with Bader charges (24 atoms, 300 k-points, spin-polarised): 93 s on 16 vCPUs (AMD EPYC)."]}}